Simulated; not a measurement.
{"formula": "NiPt6Al", "space_group": "Fmmm", "property": "orbital make-up of the electronic states", "method": {"name": "r²SCAN, with Löwdin's projections of the states", "program": "our DFT code", "known_error": "In our tests on 61 crystals, our DFT code and VASP agreed within 0.05 eV on a centre and 1 point on a share nine times in ten, but another choice of orbitals often changes a share by 10 to 60% of itself, and typically moves a centre by 0.1 eV, or by 0.3 for an early metal's d and 0.7 for a metal's p."}, "notes": ["Our DFT code projects the states on free atoms' orbitals, made orthogonal by Löwdin's method, and our own script averages over energy, so counts and shares are approximate.", "A shell's centre is the mean energy of the middle 80% of its filled states, over all its element's atoms, and its marks are the means around their 10% and 90% points. Its count includes its share of the bonds, so a formally empty shell has one too.", "Energies are from the Fermi level, and states are counted down to −12 eV, or −17 for Al 3p. A shell may have gaps between its marks, so its centre is a mean and needn't be a level. Weight in a distant band can pull a mark far out, and the centre too.", "Densities of states are of both spins, and are converged to about 5%, except beside narrow peaks and in dips. Those at the Fermi level are averaged over about 0.1 eV, so beside a steep edge they take in its tail.", "The rest of the states lies in shells that aren't named, such as most elements' outer s, or in no orbital, as between the atoms. Most metals' empty p shells aren't projected on, so their neighbours' counts and shares take in part of that weight.", "These states are calculated without spin–orbit coupling, which would split Pt 5d.", "The remaining notes are on the crystal's structure and ground state.", "r²SCAN can give a metal moments that are too large, or that the real one lacks, and can choose the wrong order."], "values": {"filled_shells": {"Ni 3d": {"electrons_per_atom": 8.7, "centre_eV": -2.03, "lower_mark_eV": -4.2, "upper_mark_eV": -0.6}, "Pt 5d": {"electrons_per_atom": 9.0, "centre_eV": -3.45, "lower_mark_eV": -6.1, "upper_mark_eV": -0.8}, "Al 3p": {"electrons_per_atom": 2.3, "centre_eV": -4.77, "lower_mark_eV": -7.6, "upper_mark_eV": -1.3}}, "states_at_the_fermi_level_per_eV_per_atom": 0.79, "mean_states_per_eV_per_atom_in_ranges_from_the_fermi_level": {"−1.5 to 0 eV": 1.24, "−0.3 to 0 eV": 0.97, "0 to 0.3 eV": 0.82, "0 to 1.5 eV": 0.45}, "shares_at_the_fermi_level_percent": {"Pt 5d": 72, "Ni 3d": 17, "Al 3p": 2, "the rest": 9}, "states_at_the_fermi_level_per_eV_per_atom_of_its_element": {"Ni 3d": 1.06, "Pt 5d": 0.76, "Al 3p": 0.14}}, "structure": {"cell": {"a": 5.467, "b": 7.403, "c": 11.527}, "sites": [["Ni", "4a", 0, 0, 0], ["Pt", "8i", 0, 0, 0.2471], ["Pt", "16j", 0.25, 0.25, 0.1173], ["Al", "4b", 0, 0, 0.5]], "relaxed_in": "r²SCAN", "starting_structure": "a calculated one from the Alexandria database"}, "ground_state": {"method": "r²SCAN", "program": "our DFT code", "energy_above_hull_meV_per_atom": 75, "magnetic_order": "ferromagnetic"}, "notes_on_the_results": {"notes": ["Within 1.5 eV of the Fermi level the density of states, per eV and atom and averaged over about 0.1 eV, is highest (1.48) at −1.25 eV. Within 1.5 eV of the Fermi level it is lowest (0.30) at the upper end of that range."]}, "run_times": {"this_property": ["Our DFT code, r²SCAN single point with density of states (8 atoms, 9×9×9 k-mesh, 16×16×16 k-mesh for the density of states, spin-polarised): 2.6 min on 16 vCPUs (Intel Xeon)."]}}